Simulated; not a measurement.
{"formula": "SrIr2Ga2B", "space_group": "P4/mmm", "property": "Bader charges", "method": {"name": "r²SCAN, with Bader's analysis of the density", "program": "our DFT code", "known_error": "In our tests on over 100 crystals, our DFT code's and VASP's mean charges of an element differed by 0.01 e in the median, and by about 0.3 e at most, in perchlorates, where our DFT code's match a calculation with all the electrons."}, "notes": ["A Bader charge is not an oxidation state: in a salt it's usually smaller, and in an alloy it also counts how the atoms share the space.", "Our own script averages the atoms' charges, and gives any maximum of the density on a bond between two like atoms of a non-metal or metalloid to those atoms.", "Electrons between the atoms, as in an electride, count as an atom's unless the density has a maximum there.", "The values leave out spin–orbit coupling."], "values": {"mean_charges_e": {"Sr": 1.36, "Ir": -0.8, "Ga": 0.13, "B": -0.01}, "mean_basin_volumes_Å3": {"Sr": 17.6, "Ir": 20.5, "Ga": 17.3, "B": 8.1}}, "structure": {"cell": {"a": 4.16, "c": 5.85}, "sites": [["Sr", "1a", 0, 0, 0], ["Ir", "2e", 0, 0.5, 0.5], ["Ga", "2h", 0.5, 0.5, 0.2257], ["B", "1b", 0, 0, 0.5]], "relaxed_in": "r²SCAN", "starting_structure": "a calculated one from the Alexandria database"}, "ground_state": {"method": "r²SCAN", "program": "our DFT code", "energy_above_hull_meV_per_atom": 81, "magnetic_order": "none"}, "run_times": {"this_property": ["Our DFT code, r²SCAN single point with Bader charges (6 atoms, 864 k-points): 28 s on 4 vCPUs (AMD EPYC)."]}}